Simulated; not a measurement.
{"formula": "Mg2HfRh3", "space_group": "P-3m1", "property": "relaxed structure and formation energy", "method": {"name": "r²SCAN", "program": "dft", "known_error": "On alloys and other crystals with few anions or none in our tests, it missed measured formation enthalpies by 0.05 eV per atom and volumes by 1.5% on average. Its competing phases and elements may have used any of our builds. Put on one zero, their energies agreed within 0.13 meV per atom in nine of ten, but about one magnetic run in fifty ended in another state."}, "notes": ["A learned potential took the relaxation's first steps, and DFT finished it. No distortion of lower symmetry was looked for, except any that an order of spins or orbitals brings, so the crystal may be unstable against one.", "The values with spin–orbit coupling rest on a further run, with no atom moved. All the others leave it out.", "The hull is built from a list of measured and predicted phases of these elements, in the same method. Most of those were relaxed by a learned potential and then loosely by DFT, which in a few left the potential's cell as it was.", "In our tests the cohesive energies of 22 transition metals missed by 0.4 eV per atom on average, and a compound carries its elements' errors in proportion.", "The states at the Fermi level are averaged over about 0.1 eV.", "A label such as Mg1 counts that element's sites, in the structure's order.", "The formation energy is relative to hcp Mg, hcp Hf and fcc Rh."], "structure": {"cell": {"a": 4.452, "c": 10.852}, "sites": [["Mg", "1a", 0, 0, 0], ["Mg", "1b", 0, 0, 0.5], ["Mg", "2d", "1/3", "2/3", 0.1586], ["Hf", "2d", "1/3", "2/3", 0.6707], ["Rh", "2c", 0, 0, 0.2502], ["Rh", "2d", "1/3", "2/3", 0.4163], ["Rh", "2d", "1/3", "2/3", 0.9137]], "relaxed_in": "r²SCAN", "before_relaxation": {"source": "a calculated one from the Alexandria database", "space_group": "P-3m1", "cell": {"a": 4.488, "c": 10.912}, "sites": [["Mg", "1a", 0, 0, 0], ["Mg", "1b", 0, 0, 0.5], ["Mg", "2d", "1/3", "2/3", 0.1588], ["Hf", "2d", "1/3", "2/3", 0.6707], ["Rh", "2c", 0, 0, 0.2504], ["Rh", "2d", "1/3", "2/3", 0.4165], ["Rh", "2d", "1/3", "2/3", 0.9132]]}}, "values": {"formation_energy_eV_per_atom": -0.799, "energy_above_hull_meV_per_atom": 5, "cohesive_energy_eV_per_atom": 5.15, "band_gap_eV": 0.0, "states_at_fermi_level_per_eV_per_atom": 0.28, "unenhanced_sommerfeld_coefficient_mJ_per_K2_per_mol_of_atoms": 0.66, "density_g_per_cm3": 9.55, "volume_Å3_per_atom": 15.52, "magnetic_order": "none", "formation_energy_with_spin_orbit_eV_per_atom": -0.799, "band_gap_with_spin_orbit_eV": 0.0, "states_at_fermi_level_with_spin_orbit_per_eV_per_atom": 0.28, "dimensions_of_bonding": 3, "is_polar": false, "nearest_neighbours_Å": {"Hf–Rh": 2.64, "Mg–Rh": 2.66}, "neighbours": {"Mg1": "8 Rh (2 at 2.72 and 6 at 2.74 Å) and 6 Mg at 3.09 Å", "Mg2": "8 Rh (2 at 2.71 and 6 at 2.73 Å) and 6 Hf at 3.17 Å", "Mg3": "8 Rh at 2.66 to 2.80 Å, 3 Mg at 3.09 Å and 3 Hf at 3.17 Å", "Hf": "8 Rh at 2.64 to 2.76 Å and 6 Mg at 3.17 Å", "Rh1": "3 Hf at 2.71 Å, 5 Mg (1 at 2.71, 1 at 2.72 and 3 at 2.76 Å) and 6 Rh (3 at 3.13 and 3 at 3.14 Å)", "Rh2": "4 Mg (3 at 2.73 and 1 at 2.80 Å), 4 Hf (3 at 2.74 and 1 at 2.76 Å) and 6 Rh (3 at 3.14 and 3 at 3.15 Å)", "Rh3": "1 Hf at 2.64 Å, 7 Mg (1 at 2.66, 3 at 2.69 and 3 at 2.74 Å) and 6 Rh (3 at 3.13 and 3 at 3.18 Å)"}, "lowest_mixture_of_other_formulas": [{"formula": "Mg3HfRh4", "space_group": "P4/mmm", "share_of_atoms": 0.667, "formation_energy_eV_per_atom": -0.738, "structure_is_from": "OQMD"}, {"formula": "MgHfRh2", "space_group": "Fm-3m", "share_of_atoms": 0.333, "formation_energy_eV_per_atom": -0.906, "structure_is_from": "the Materials Project"}], "energy_above_that_mixture_meV_per_atom": -5}, "notes_on_the_results": {"notes": ["The crystal lies 5 meV per atom above another structure of this formula, one built by analogy with a form of ScMg₂Rh₃, in space group P-3m1 too but with its atoms arranged differently. That structure has a formation energy of −0.805 eV per atom and 15.5 Å³ per atom, and is listed with 6 atoms in its primitive cell. On its own mesh of k-points, that structure's gap is zero in r²SCAN.", "The relaxed crystal is itself among the listed phases, one from Alexandria.", "No lower state came from starting with parallel spins.", "Its electrons could fill whole bands, but these overlap the next by at least 1.22 eV."]}, "run_times": {"relaxation_and_ground_state": ["The learned potential PET-MAD, first guess at the structure, which DFT may not use (12 atoms): 7 s on 4 vCPUs (AMD EPYC).", "r²SCAN single point, 5 runs (12 atoms): from 11 s (243 k-points, light settings) to 41 s (243 k-points, spin-polarised, light settings) on 4 vCPUs (Intel Xeon), summing to 2.2 min.", "r²SCAN relaxation, 2 runs (12 atoms): 9 s (605 k-points, 4 steps) and 12 s (243 k-points, 5 steps) on 16 vCPUs.", "r²SCAN single point with band energies (12 atoms, 243 k-points, bands at 139 k-points): 7 s on 16 vCPUs (AMD EPYC).", "r²SCAN single point with density of states (12 atoms, 144 k-points, 1,152-point k-mesh for the density of states): 10 s on 16 vCPUs (Intel Xeon).", "r²SCAN+SOC single point with density of states (12 atoms, 144 k-points, 1,152-point k-mesh for the density of states): 30 s on 16 vCPUs (Intel Xeon).", "Together these used 28 vCPU-minutes."]}}